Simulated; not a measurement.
{"formula": "MgCo4O8", "space_group": "C2", "property": "effective masses", "method": {"name": "r²SCAN+U without spin–orbit coupling or phonons, as the bare bands' conductivity masses, averaged over each edge's carriers at 300 K", "program": "The DFT code and BoltzTraP2 26.3.1"}, "notes": ["A carrier's mass is the harmonic mean over directions.", "The distance to the next band is the least at one k-point, among the states within 0.1 eV of the edge.", "The moments are held in their order, which a real crystal may have lost at 300 K. Another order, even of nearly the same energy, can halve or double a heavy mass.", "These masses can depend strongly on the U, and with the same U two codes differed by a quarter in one of our tests. Real carriers in such a crystal may hop as small polarons, which are left out.", "The remaining notes are on the crystal's structure and ground state.", "In our tests on oxides, the gap in r²SCAN with a U missed measured ones by 0.5 eV on average, and was about as often too wide as too narrow.", "r²SCAN+U can choose the wrong magnetic order, or give one to a crystal that really has none.", "With a U, an order of the d orbitals can distort a crystal far more than it really does."], "caution": "Some of these results are doubtful; see the notes after them.", "structure": {"cell": {"a": 7.952, "b": 7.956, "c": 5.693, "beta": 134.27}, "sites": [["Mg", "2a", 0, 0, 0], ["Co", "4c", 0.0008, 0.3805, 0.2477], ["Co", "4c", 0.2456, 0.6258, 0.2462], ["O", "4c", 0.0004, 0.1397, 0.2798], ["O", "4c", 0.0001, 0.6187, 0.7841], ["O", "4c", 0.2212, 0.3631, 0.7158], ["O", "4c", 0.2209, 0.3967, 0.2124]], "relaxed_in": "r²SCAN+U (U = 2.3 eV on Co)", "starting_structure": "a calculated one from the Alexandria database"}, "values": {"electron_mass_mₑ": 1.9, "electron_masses_by_direction_mₑ": {"at 2° from the normal to the bc plane": 1.4, "at 2° from c": 2.1, "along b": 2.5}, "electron_density_of_states_mass_mₑ": 2.2, "effective_density_of_conduction_states_at_300_K_per_cm3": 8e+19, "distance_to_the_next_conduction_band_of_its_spin_eV": 0.02, "hole_mass_mₑ": 4.2, "hole_masses_by_direction_mₑ": {"at 11° from the normal to the ab plane": 2.8, "along b": 4.0, "at 11° from a": 8.3}, "hole_density_of_states_mass_mₑ": 5.0, "effective_density_of_valence_states_at_300_K_per_cm3": 2.8e+20, "distance_to_the_next_valence_band_of_its_spin_eV": 0.0}, "ground_state": {"method": "r²SCAN+U", "program": "dft", "energy_above_hull_meV_per_atom": 94, "magnetic_order": "antiferromagnetic"}, "notes_on_the_results": {"notes": ["HSE06 puts a band edge in another valley, so the masses may differ from these.", "The gap of these bands, 1.46 eV, is well under HSE06's, 2.61, but HSE06 can overstate the gaps of such compounds, so either may be the nearer.", "The magnetic cell is twice as large as the crystal's primitive cell. That folds the bands, so the next band can be the same one, brought from another wavevector.", "The remaining notes are on the crystal's structure and ground state.", "The crystal's relaxation began in space group F-43m with 13 atoms in the primitive cell, and didn't keep that symmetry."], "on_the_method": {"known_error": "We have no test on magnets or on bands as narrow as its holes', whose masses depend strongly on the functional and the U, and whose real carriers often hop as small polarons."}}, "run_times": {"this_property": ["r²SCAN+U single point with band energies, 5 runs (26 atoms, 150 k-points, spin-polarised): from 47 s (bands at 63 k-points) to 3.1 min (bands at 320 k-points) on 16 vCPUs (AMD EPYC), summing to 12 min.", "BoltzTraP2, band interpolation and Boltzmann transport (26 atoms, 26 bands, 585 irreducible k-points): 12 s on 4 vCPUs (AMD EPYC).", "Together these used 3.2 vCPU-hours."]}}